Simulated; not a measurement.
{"formula": "BaLaPd10", "space_group": "Pmmm", "property": "orbital make-up of the electronic states", "method": {"name": "r²SCAN, with Löwdin's projections of the states", "program": "our DFT code", "known_error": "In our tests on 61 crystals, our DFT code and VASP agreed within 0.05 eV on a centre and 1 point on a share nine times in ten, but another choice of orbitals often changes a share by 10 to 60% of itself, and typically moves a centre by 0.1 eV, or by 0.3 for an early metal's d and 0.7 for a metal's p."}, "notes": ["Our DFT code projects the states on free atoms' orbitals, made orthogonal by Löwdin's method, and our own script averages over energy, so counts and shares are approximate.", "A shell's centre is the mean energy of the middle 80% of its filled states, over all its element's atoms, and its marks are the means around their 10% and 90% points. Its count includes its share of the bonds, so a formally empty shell has one too.", "Energies are from the Fermi level, and states are counted down to −12 eV, or −17 for Ba 5p and La 5d. A shell may have gaps between its marks, so its centre is a mean and needn't be a level. Weight in a distant band can pull a mark far out, and the centre too.", "Densities of states are of both spins, and are converged to about 5%, except beside narrow peaks and in dips. Those at the Fermi level are averaged over about 0.1 eV, so beside a steep edge they take in its tail.", "The rest of the states lies in shells that aren't named, such as most elements' outer s, or in no orbital, as between the atoms. Most metals' empty p shells aren't projected on, so their neighbours' counts and shares take in part of that weight.", "The empty d shell of Ba is projected on for the shares, and not for the counts.", "The d shells of Ba and La are wide enough to take in part of the neighbours' states, so their weight in the filled states and at the Fermi level can be too high.", "The f shell of La is empty in the free atom, so its count is mixed in from other states, and its weight in the filled states and at the Fermi level depends much on the projection.", "These states are calculated without spin–orbit coupling, which would split Ba 5p."], "structure": {"cell": {"a": 4.423, "b": 5.44, "c": 9.418}, "sites": [["Ba", "1a", 0, 0, 0], ["La", "1g", 0, 0.5, 0.5], ["Pd", "1d", 0.5, 0, 0.5], ["Pd", "1f", 0.5, 0.5, 0], ["Pd", "2q", 0, 0, 0.3411], ["Pd", "2r", 0, 0.5, 0.178], ["Pd", "4v", 0.5, 0.2524, 0.2559]], "relaxed_in": "r²SCAN", "starting_structure": "a calculated one from the Alexandria database"}, "values": {"filled_shells": {"Ba 5p": {"electrons_per_atom": 6.0, "centre_eV": -12.78, "lower_mark_eV": -12.9, "upper_mark_eV": -11.5}, "La 5d": {"electrons_per_atom": 1.8, "centre_eV": -2.69, "lower_mark_eV": -4.4, "upper_mark_eV": -0.7}, "La 4f": {"electrons_per_atom": 0.2, "centre_eV": -2.02, "lower_mark_eV": -3.9, "upper_mark_eV": -0.6}, "Pd 4d": {"electrons_per_atom": 9.3, "centre_eV": -2.49, "lower_mark_eV": -4.3, "upper_mark_eV": -0.8}}, "states_at_the_fermi_level_per_eV_per_atom": 0.96, "mean_states_per_eV_per_atom_in_ranges_from_the_fermi_level": {"−1.5 to 0 eV": 1.61, "−0.3 to 0 eV": 0.89, "0 to 0.3 eV": 0.75, "0 to 1.5 eV": 0.37}, "shares_at_the_fermi_level_percent": {"Pd 4d": 87, "La 5d": 2, "Ba 5d": 2, "the rest": 10}, "states_at_the_fermi_level_per_eV_per_atom_of_its_element": {"Ba 5d": 0.18, "La 5d": 0.22, "La 4f": 0.031, "Pd 4d": 1.0}}, "ground_state": {"method": "r²SCAN", "program": "our DFT code", "energy_above_hull_meV_per_atom": 0, "magnetic_order": "none"}, "notes_on_the_results": {"notes": ["Within 1.5 eV of the Fermi level the density of states, per eV and atom and averaged over about 0.1 eV, is highest (3.10) at −1.35 eV. It stays above half of that from −2.43 to −0.88 eV, which reaches beyond those 1.5 eV. Within 1.5 eV of the Fermi level it is lowest (0.21) at +0.40 eV."]}, "run_times": {"this_property": ["Our DFT code, r²SCAN single point with density of states, 2 runs (12 atoms, 224 k-points, 1,260-point k-mesh for the density of states): 42 to 45 s each on 16 vCPUs (AMD EPYC).", "Of these, the runs added for the analysis of the shells (methods run: r²SCAN) used 11 vCPU-minutes.", "Of these, the runs added for the analysis of the Fermi level (methods run: r²SCAN) used 12 vCPU-minutes.", "A calculation may also rest on runs that weren't added for it."]}}